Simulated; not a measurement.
{"formula": "Rb3Nd2TmTe6", "space_group": "C2/m", "property": "refractive index and optical absorption", "method": {"name": "r²SCAN+rVV10 by independent particles, moved to HSE06's gap, without excitons, local fields, phonons or spin–orbit coupling", "program": "our DFT code", "known_error": "We have no test with 4f electrons held in the core, and in our tests on 54 other crystals with direct gaps over 1.2 eV, it missed the refractive index measured below the gap by 3% on average."}, "notes": ["If p, d or f levels of Te form a band edge, spin–orbit coupling mixes them, which can brighten a weak or forbidden transition, though not one that parity forbids. The 4f electrons of Nd and Tm are held in the core, so every transition from or to them is missing, and the real crystal can absorb light below these onsets.", "Spin–orbit coupling, which is left out, may lower the onsets.", "The onsets share the error of HSE06's gap. In our tests on six semiconductors with 4f electrons in the core, HSE06's gap was narrower than the measured one, mostly an edge of absorption, by 0.35 eV on average and by up to 0.6.", "Coordinates of k are in the reciprocal axes of the conventional cell.", "The remaining notes are on the crystal's structure and ground state.", "Nd and Tm are calculated as trivalent, with their 4f electrons held in the core, so those moments and levels are left out. Their PAW files are pslibrary's, regenerated with an added f projector that was set by agreement with VASP.", "Tm's empty 4f level may really lie below the conduction band, and narrow the gap.", "The ground state leaves out spin–orbit coupling, which may narrow its gap.", "The gap in r²SCAN+rVV10 is typically 20 to 30% too narrow, by our tests."], "values": {"refractive_index_at_long_wavelengths": 2.48, "electronic_permittivity": 6.13, "refractive_index_at_589_nm": 2.79, "refractive_index_at_589_nm_by_polarisation": {"perpendicular to the ab plane": 2.58, "along b": 2.89, "along a": 2.89}, "birefringence_at_long_wavelengths": 0.166, "birefringence_at_589_nm": 0.308, "abbe_number": null, "onset_of_direct_absorption_at_1_per_μm_eV": 2.73, "onset_above_band_gap_eV": 0.81, "onset_of_direct_absorption_at_10_per_μm_eV": 2.83, "direct_absorption_at_589_nm_per_μm": 0, "efficiency_of_an_ideal_solar_cell_0.5_μm_thick_by_direct_absorption_percent": 5.6}, "structure": {"cell": {"a": 7.882, "b": 13.652, "c": 8.841, "beta": 107.3}, "sites": [["Rb", "2a", 0, 0, 0], ["Rb", "4g", 0, 0.3298, 0], ["Nd", "4h", 0, 0.1662, 0.5], ["Tm", "2d", 0, 0.5, 0.5], ["Te", "4i", 0.2461, 0, 0.706], ["Te", "8j", 0.2294, 0.3386, 0.7044]], "relaxed_in": "r²SCAN+rVV10", "starting_structure": "a calculated one from the Alexandria database"}, "ground_state": {"method": "r²SCAN+rVV10", "program": "our DFT code", "energy_above_hull_meV_per_atom": 3, "magnetic_order_without_4f_moments": "none"}, "notes_on_the_results": {"notes": ["Every transition is moved up by 0.41 eV, which makes the least direct gap 2.51 eV, as in HSE06. The band gap in HSE06 is 1.92 eV, and without phonons nothing is absorbed between the two.", "The transition across r²SCAN+rVV10's least direct gap, at a point near k = (0, 0.89, 0), is forbidden or nearly so: its Kane energy 2|p|²/m is under 0.01 eV. The first transition at that point whose mean Kane energy is 1 eV or more lies 0.32 eV higher.", "The polarisations' onsets lie close together: their spread, from where one reaches 1 per μm to where all do, is 0.06 eV.", "Up to 10 eV, the mean ε₂, smoothed by 0.1 eV, has peaks of 11 at 3.1 eV and 8.9 at 5.2 eV.", "The mean index rises by 0.4236 from 656 to 486 nm, for an Abbe number of 4.2, which doesn't count, since the crystal absorbs at or near those wavelengths.", "Sunlight (AM1.5G) offers 16.4 mA/cm² above the band gap of 1.92 eV, of which a film 500 nm thick on a mirror, with no reflection at its front, absorbs 3.9 by direct transitions. With only the radiative loss of a perfect absorber with that gap, a film's efficiency would be 5.6%. With so indirect a gap a real film also absorbs with a phonon's help, as silicon does, and could be far more efficient."]}, "run_times": {"this_property": ["Our DFT code, HSE06 single point with band energies (12 atoms, 3×3×3 k-mesh, bands at 8 k-points): 5.8 min on 16 vCPUs (Intel Xeon).", "Our DFT code, r²SCAN+rVV10 single point with independent-particle optics (12 atoms, 36 k-points, 170 bands, k·p interpolation between the k-points): 3.0 min on 4 vCPUs (Intel Xeon).", "Our DFT code, r²SCAN+rVV10 single point with independent-particle optics (12 atoms, 36 k-points, 1 k-point for the optics, 41 empty bands): 71 s on 4 vCPUs (Intel Xeon).", "Together these used 1.8 vCPU-hours."]}}